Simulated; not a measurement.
{"material": "amorphous SiO₂/largely crystalline HfO₂ with an oxide layer of 75% Ga and 25% Mo", "family": "dipole layers between amorphous silica and largely crystalline hafnia", "design": {"dopant": "Mo", "codopant": "Ga", "share": 75}, "added_cations_1e14_per_cm2": {"Ga": 5.44, "Mo": 1.81}, "method": "Learned potentials made this structure. NEP89 quenched the two films, and PET-MAD relaxed them, and then, with every mass set to 25 u, melted the middle of the stack at 5000 K, held it at 3200 K for 4.5 ps, cooled it to 1400 K in 9 ps and then to 100 K, and relaxed it. r²SCAN at 500 eV (PAW, Γ point, dipole correction) then relaxed it for up to 12 steps, towards 0.12 eV/Å. Atoms tagged 0 stayed where the potentials put them, and those tagged 2 moved as one body. The undoped stacks' and crystalline oxides' values were calculated beforehand in the DFT code, with the same PAW files. A threshold shift is the vacuum step of a blank, which is the same stack with a layer of HfO₂, less this stack's.", "check_against_measurements": "This method missed its check: for six elements, differences between mean shifts were 0.32 V off, where 0.25 was allowed and predicting no change gives 0.44. That supports a large change's direction, and not its size. The other quantities are unchecked. No measured shift was compared for Ga. No measured shift was compared for Mo.", "limits": "There is no silicon channel, gate metal or fixed charge, and the layer was put at the interface by hand. The potentials have no explicit long-range electrostatics. PET-MAD's energies favour large dipoles more than r²SCAN's do, so it probably exaggerates differences between layers. The slab's free faces can set its gap. The melt's height is fixed by an assumed volume for each oxide, which the added thickness mostly repeats.", "note": "This is one small glass. Its step scatters from glass to glass by 0.6 to 1.2 V, depending on the layer, so only the mean of many is a prediction. A state's shares are as the DFT code divides it among the atoms, and another division would give other shares.", "zero_of_the_shifts": "The blank only adds HfO₂ to HfO₂, which should shift nothing, yet its vacuum step lies 0.26 ± 0.05 V from that of the stack with no layer, for an unknown cause. So the zero of these shifts is unsure by about that much, and those from the blank were mostly more negative than the measured ones.", "threshold_shift_of_all_cells_V": {"mean": 0.204, "standard_error": 0.068, "cells": 126, "mean_from_the_stack_with_no_layer": 0.467}, "r2SCAN": {"vacuum_step_hafnia_less_silica_eV": -1.519, "slab_gap_eV": 1.957, "highest_filled_state_shares": {"O": 0.95, "Si": 0.0, "Hf": 0.01, "Ga": 0.04, "Mo": 0.0}, "lowest_empty_state_shares": {"O": 0.41, "Si": 0.0, "Hf": 0.03, "Ga": 0.01, "Mo": 0.55}, "threshold_shift_V": -0.006, "largest_force_left_eV_per_angstrom": 0.114, "dopants": {"Ga": {"effective_coordination_number": 3.83, "oxygen_bond_angstrom": 1.846, "share_of_its_oxygens_on_Si": 0.35, "share_of_its_oxygens_on_Hf": 0.35}, "Mo": {"effective_coordination_number": 3.98, "oxygen_bond_angstrom": 1.783, "share_of_its_oxygens_on_Si": 0.0, "share_of_its_oxygens_on_Hf": 0.75}}, "Si_O_Si_bridges": 43, "oxygens_on_one_Si": 11, "O_O_bonds": 0}, "structure_from_the_learned_potentials": {"cell_angstrom": [10.5, 10.5, 29.0], "elements": "O Si Si O O O Si O O O O Si O Si Si O Si Si O O O Si Si O O O O O O O O O Si O O O Si Si O O O Si O O O O Si O Si O Si O O O O Si O O Si Si O O Si Si O O Si O Si O O O Hf O O Hf O O Hf O O O Hf Hf Hf O O Hf O O Hf O O Hf O O O Hf O O O O O O Hf Hf O O O O O O O O O O O Hf Hf O O O O O O Hf Hf O O Hf O O Hf Hf Hf O O O O Hf O Hf Hf Hf O Ga Ga O O O O Mo O Ga O O Mo O O O O O Ga O Ga O Ga", "tags": "11011110011110101111101110110111100101000000001100000110011111001001000012212211222112212211122211111112211121121222122111212212221122222111122111111111111111111111111", "positions_angstrom": [[1.516, 2.521, 9.493], [1.6, 7.996, 9.311], [0.545, 3.571, 8.738], [0.574, 2.989, 11.838], [10.456, 4.614, 9.844], [8.433, 3.173, 11.761], [4.652, 1.955, 11.582], [4.433, 6.752, 5.151], [5.133, 9.379, 5.647], [8.628, 9.374, 10.215], [4.852, 5.485, 9.376], [9.932, 6.042, 10.402], [6.531, 7.287, 16.46], [8.955, 9.348, 6.788], [4.139, 7.461, 18.942], [5.259, 4.156, 5.207], [8.001, 6.441, 12.558], [7.334, 9.16, 11.154], [0.357, 8.046, 15.253], [4.891, 1.437, 10.05], [6.972, 5.236, 12.282], [8.358, 6.497, 8.041], [1.694, 9.666, 11.857], [5.84, 2.96, 11.998], [3.284, 2.834, 11.516], [4.256, 7.725, 7.589], [8.592, 6.427, 9.606], [9.478, 6.057, 11.953], [6.817, 6.023, 7.965], [4.73, 0.739, 12.622], [7.612, 10.238, 12.413], [7.328, 7.703, 11.771], [5.905, 0.426, 9.333], [9.848, 2.943, 7.764], [9.446, 10.3, 8.002], [2.828, 9.061, 12.784], [4.066, 5.213, 5.585], [1.838, 2.272, 11.088], [5.896, 3.523, 7.618], [5.955, 1.586, 5.692], [10.474, 4.151, 5.474], [6.244, 3.152, 6.072], [1.408, 8.662, 7.825], [2.59, 8.597, 5.584], [10.284, 9.016, 5.862], [8.441, 7.936, 7.362], [7.023, 3.875, 11.454], [9.705, 1.24, 10.418], [6.064, 0.06, 6.306], [7.864, 3.404, 5.885], [1.165, 8.214, 6.292], [2.559, 4.74, 5.138], [1.379, 4.453, 7.641], [7.422, 1.026, 9.252], [1.816, 0.768, 11.626], [1.242, 4.994, 6.089], [0.971, 6.608, 6.12], [2.602, 6.725, 9.244], [9.67, 2.199, 11.731], [8.85, 0.275, 9.424], [6.03, 9.575, 10.279], [6.991, 4.071, 9.86], [9.262, 3.897, 6.549], [3.867, 6.323, 8.378], [1.991, 9.152, 10.33], [5.434, 0.229, 7.805], [4.122, 8.143, 5.99], [0.349, 7.279, 10.006], [6.134, 4.733, 8.679], [9.126, 5.378, 7.191], [7.634, 10.082, 6.148], [3.843, 5.244, 7.184], [7.256, 7.651, 18.529], [5.565, 7.68, 22.046], [5.564, 10.403, 21.852], [10.046, 9.657, 16.517], [9.065, 7.679, 22.044], [7.317, 5.193, 23.807], [2.556, 3.916, 15.947], [9.083, 3.152, 17.709], [9.067, 10.403, 21.853], [0.314, 2.753, 23.857], [9.065, 3.9, 23.434], [5.411, 4.588, 19.798], [9.056, 10.122, 19.743], [3.814, 5.194, 23.807], [9.063, 2.429, 22.044], [0.33, 2.117, 18.531], [3.814, 8.002, 23.859], [7.314, 2.752, 23.862], [8.991, 4.959, 19.788], [5.366, 8.596, 18.717], [6.378, 1.172, 15.108], [9.066, 9.15, 23.436], [0.315, 8.002, 23.859], [0.316, 10.444, 23.81], [9.456, 3.866, 15.113], [1.849, 9.98, 19.792], [5.762, 8.927, 14.011], [5.682, 6.244, 18.675], [5.267, 0.99, 17.999], [4.776, 4.044, 17.908], [0.378, 6.149, 20.15], [0.314, 5.194, 23.807], [2.065, 3.9, 23.434], [3.665, 2.224, 18.49], [0.092, 0.869, 15.679], [3.127, 8.573, 19.566], [7.315, 10.442, 23.809], [1.38, 5.746, 16.438], [3.753, 10.117, 15.67], [9.066, 5.153, 21.85], [7.342, 1.05, 20.198], [2.066, 10.402, 21.852], [5.565, 5.154, 21.851], [5.565, 2.429, 22.047], [7.758, 6.53, 20.158], [5.565, 3.9, 23.434], [7.314, 6.565, 22.334], [3.892, 0.89, 20.186], [9.628, 0.571, 18.032], [3.564, 6.871, 17.517], [2.065, 2.428, 22.044], [3.736, 6.236, 20.107], [3.815, 2.753, 23.86], [3.814, 1.313, 22.335], [5.735, 10.451, 19.714], [7.315, 8.001, 23.861], [2.064, 5.153, 21.851], [2.065, 9.149, 23.435], [2.001, 0.984, 18.368], [3.064, 7.556, 15.015], [0.314, 6.564, 22.333], [5.566, 9.15, 23.436], [0.313, 1.314, 22.334], [2.064, 7.68, 22.043], [3.815, 10.444, 23.81], [1.325, 8.811, 17.402], [3.609, 3.578, 20.083], [1.874, 4.872, 19.797], [8.742, 8.753, 17.772], [7.314, 1.314, 22.336], [3.814, 6.565, 22.333], [5.18, 5.682, 16.686], [1.9, 3.59, 17.989], [9.331, 10.024, 13.339], [0.041, 2.284, 14.59], [0.173, 9.026, 19.963], [8.848, 5.794, 17.701], [3.603, 2.286, 16.399], [9.624, 1.406, 13.189], [1.751, 7.476, 16.181], [8.061, 6.763, 14.121], [4.883, 0.936, 16.098], [6.876, 4.41, 16.202], [1.536, 3.219, 14.502], [8.576, 4.385, 16.56], [0.197, 9.335, 12.422], [7.349, 9.086, 19.943], [8.593, 9.45, 14.945], [7.275, 3.949, 19.743], [0.178, 3.677, 19.847], [7.179, 8.127, 14.947], [0.235, 1.102, 20.252], [6.184, 0.243, 13.602], [4.018, 5.015, 15.298], [3.871, 9.099, 14.224]]}, "structure_after_r2SCAN": {"cell_angstrom": [10.5, 10.5, 29.0], "elements": "O Si Si O O O Si O O O O Si O Si Si O Si Si O O O Si Si O O O O O O O O O Si O O O Si Si O O O Si O O O O Si O Si O Si O O O O Si O O Si Si O O Si Si O O Si O Si O O O Hf O O Hf O O Hf O O O Hf Hf Hf O O Hf O O Hf O O Hf O O O Hf O O O O O O Hf Hf O O O O O O O O O O O Hf Hf O O O O O O Hf Hf O O Hf O O Hf Hf Hf O O O O Hf O Hf Hf Hf O Ga Ga O O O O Mo O Ga O O Mo O O O O O Ga O Ga O Ga", "tags": "11011110011110101111101110110111100101000000001100000110011111001001000012212211222112212211122211111112211121121222122111212212221122222111122111111111111111111111111", "positions_angstrom": [[1.515, 2.52, 9.496], [1.599, 7.99, 9.309], [0.545, 3.571, 8.738], [0.581, 2.97, 11.852], [10.462, 4.606, 9.851], [8.436, 3.154, 11.762], [4.658, 1.949, 11.588], [4.433, 6.752, 5.151], [5.133, 9.379, 5.647], [8.633, 9.37, 10.214], [4.854, 5.488, 9.374], [9.934, 6.036, 10.395], [6.581, 7.218, 16.465], [8.955, 9.348, 6.788], [4.199, 7.407, 18.96], [5.259, 4.156, 5.207], [8.014, 6.434, 12.551], [7.345, 9.152, 11.155], [0.405, 8.011, 15.299], [4.899, 1.43, 10.058], [6.984, 5.227, 12.286], [8.358, 6.497, 8.041], [1.693, 9.651, 11.869], [5.84, 2.96, 11.996], [3.284, 2.815, 11.518], [4.256, 7.725, 7.589], [8.589, 6.417, 9.606], [9.488, 6.048, 11.949], [6.817, 6.023, 7.965], [4.741, 0.735, 12.633], [7.622, 10.212, 12.429], [7.338, 7.691, 11.761], [5.909, 0.422, 9.334], [9.848, 2.943, 7.764], [9.446, 10.3, 8.002], [2.816, 9.068, 12.826], [4.066, 5.213, 5.585], [1.839, 2.257, 11.089], [5.896, 3.523, 7.618], [5.955, 1.586, 5.692], [10.474, 4.151, 5.474], [6.244, 3.152, 6.072], [1.408, 8.662, 7.825], [2.59, 8.597, 5.584], [10.284, 9.016, 5.862], [8.441, 7.936, 7.362], [7.029, 3.867, 11.454], [9.706, 1.229, 10.425], [6.064, 0.06, 6.306], [7.864, 3.404, 5.885], [1.165, 8.214, 6.292], [2.559, 4.74, 5.138], [1.379, 4.453, 7.641], [7.426, 1.018, 9.25], [1.812, 0.751, 11.613], [1.242, 4.994, 6.089], [0.971, 6.608, 6.12], [2.598, 6.717, 9.238], [9.675, 2.184, 11.741], [8.853, 0.269, 9.425], [6.04, 9.573, 10.282], [6.992, 4.069, 9.861], [9.262, 3.897, 6.549], [3.867, 6.323, 8.378], [2.002, 9.12, 10.353], [5.434, 0.229, 7.805], [4.122, 8.143, 5.99], [0.337, 7.276, 9.982], [6.134, 4.733, 8.679], [9.126, 5.378, 7.191], [7.634, 10.082, 6.148], [3.843, 5.244, 7.184], [7.308, 7.579, 18.547], [5.604, 7.587, 22.067], [5.602, 10.31, 21.874], [10.085, 9.596, 16.536], [9.103, 7.586, 22.066], [7.355, 5.101, 23.828], [2.579, 3.871, 15.98], [9.1, 3.06, 17.753], [9.106, 10.31, 21.874], [0.353, 2.66, 23.878], [9.103, 3.808, 23.455], [5.439, 4.549, 19.819], [9.103, 10.028, 19.767], [3.852, 5.101, 23.829], [9.101, 2.336, 22.066], [0.364, 2.037, 18.555], [3.852, 7.909, 23.881], [7.353, 2.659, 23.884], [9.016, 4.863, 19.81], [5.42, 8.549, 18.696], [6.412, 1.135, 15.12], [9.105, 9.057, 23.457], [0.354, 7.909, 23.88], [0.354, 10.352, 23.831], [9.511, 3.835, 15.164], [1.896, 9.904, 19.803], [5.775, 8.895, 14.035], [5.709, 6.205, 18.691], [5.302, 0.938, 18.023], [4.809, 4.0, 17.936], [0.419, 6.067, 20.173], [0.352, 5.102, 23.829], [2.104, 3.807, 23.455], [3.703, 2.162, 18.515], [0.119, 0.812, 15.682], [3.219, 8.528, 19.627], [7.353, 10.35, 23.831], [1.412, 5.703, 16.494], [3.796, 10.086, 15.695], [9.105, 5.061, 21.871], [7.376, 0.957, 20.217], [2.104, 10.31, 21.874], [5.604, 5.061, 21.873], [5.604, 2.336, 22.068], [7.789, 6.439, 20.176], [5.604, 3.808, 23.456], [7.353, 6.472, 22.355], [3.933, 0.828, 20.21], [9.669, 0.492, 18.056], [3.589, 6.828, 17.545], [2.104, 2.335, 22.066], [3.792, 6.18, 20.13], [3.853, 2.66, 23.882], [3.853, 1.221, 22.357], [5.767, 10.373, 19.731], [7.354, 7.909, 23.883], [2.102, 5.061, 21.872], [2.104, 9.057, 23.456], [2.042, 0.923, 18.387], [3.096, 7.515, 15.052], [0.352, 6.471, 22.354], [5.604, 9.057, 23.457], [0.352, 1.221, 22.356], [2.103, 7.587, 22.064], [3.853, 10.351, 23.832], [1.367, 8.768, 17.457], [3.648, 3.517, 20.11], [1.902, 4.797, 19.817], [8.804, 8.67, 17.798], [7.352, 1.221, 22.357], [3.853, 6.472, 22.355], [5.227, 5.614, 16.7], [1.93, 3.527, 18.01], [9.333, 10.01, 13.364], [0.064, 2.241, 14.609], [0.227, 8.947, 20.007], [8.872, 5.713, 17.734], [3.645, 2.247, 16.424], [9.626, 1.39, 13.203], [1.796, 7.428, 16.231], [8.086, 6.754, 14.111], [4.925, 0.904, 16.122], [6.894, 4.317, 16.233], [1.566, 3.17, 14.537], [8.593, 4.297, 16.605], [0.192, 9.333, 12.431], [7.391, 8.999, 19.968], [8.616, 9.409, 14.97], [7.296, 3.878, 19.763], [0.214, 3.6, 19.87], [7.198, 8.094, 14.96], [0.273, 1.02, 20.269], [6.184, 0.213, 13.611], [4.041, 4.973, 15.337], [3.877, 9.06, 14.252]]}, "run_times": ["melt and quench of 2 cells with the learned potential PET-MAD, 64 runs (167 atoms): 2,276 to 6,122 s each on 4 vCPUs (AMD EPYC, Intel Xeon).", "r²SCAN relaxation, 128 runs (167 atoms): 87 to 890 s each on 16 vCPUs (AMD EPYC, Intel Xeon).", "HSE06 single point, 4 runs (167 atoms): 673 to 1,024 s each on 16 vCPUs (AMD EPYC, Intel Xeon)."]}